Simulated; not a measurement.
{"formula": "Mo3Sb7", "space_group": "Im-3m", "property": "sound speeds, the Debye temperature, and rough estimates of the thermal conductivity", "method": {"name": "Christoffel's equation for sound, starting from the crystal as relaxed in RPBE", "program": "dft", "run_in": "RPBE", "by_quantity": ["Debye temperature, longitudinal speed of sound, transverse speed of sound: RPBE, from the elastic constants"], "in_general": "The elastic constants, from strained cells in the ground state's own method, give the speeds and the Debye temperature. Cahill's model gives the conductivity of a glass, and Slack's formula a rough one for the crystal, with no scattering calculated and the anharmonicity guessed from Poisson's ratio. In our test on 51 measured crystals, with r²SCAN's elastic constants, Slack's was typically off by a factor of 2.6, either way. The ground state's own program gives the stresses. Our own scripts fit the elastic constants to them, and apply the published formulas."}, "values": {"longitudinal_sound_speed_of_a_polycrystal_in_km/s": 4.55, "shear_sound_speed_of_a_polycrystal_in_km/s": 2.5, "Debye_mean_of_the_sound_speeds_in_km/s": 2.78, "highest_sound_speed_in_any_direction_in_km/s": 4.68, "lowest_sound_speed_in_any_direction_in_km/s": 2.27, "acoustic_impedance_of_a_polycrystal_in_MRayl": 37.5, "Debye_temperature_from_the_elastic_constants_in_K": 291, "least_lattice_thermal_conductivity_at_300_K_by_Cahill's_model_in_W/(m_K)": 0.62, "lattice_thermal_conductivity_at_300_K_by_Slack's_formula_in_W/(m_K)": null}, "structure": {"cell": {"a": 9.721}, "sites": [["Mo", "12e", 0.3423, 0, 0], ["Sb", "12d", 0.25, 0, 0.5], ["Sb", "16f", 0.1608, 0.1608, 0.1608]], "relaxed_in": "RPBE", "starting_structure": "a calculated one from the Alexandria database"}, "notes_on_the_results": {"notes": ["Sound, from the elastic constants by the DFT code's RPBE: in a polycrystal 4.55 km/s lengthwise and 2.50 in shear, from a bulk modulus of 102 GPa, a shear modulus of 51.5 GPa and a density of 8.24 g/cm³. Its acoustic impedance is 37.5 MRayl.", "The three waves' speeds in km/s are 4.39, 2.67 and 2.67 along a. Over all directions they range from 2.27 to 4.68.", "Debye temperature: 291 K, from a mean speed of 2.78 km/s, which is over the single crystal's directions and weights the slowest waves most.", "Cahill's model gives 0.62 W/(m K) at 300 K for the conductivity that its lattice would have as a glass, which is roughly the least that it could have.", "In RPBE it is a metal, whose electrons carry and scatter heat, so Slack's estimate is left out."]}, "run_times": {"this_calculation": ["RPBE relaxation in a fixed cell for the elastic constants, 2 runs (20 atoms, 8×8×8 k-mesh): 4.3 min (6 steps) and 5.1 min (7 steps) on 16 vCPUs (Intel Xeon)."]}}